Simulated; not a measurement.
{"formula": "Ba4Bi6Se13", "space_group": "P2_1/m", "property": "Bader charges", "method": {"name": "r²SCAN+rVV10, with Bader's analysis of the density", "program": "our DFT code", "known_error": "In our tests on over 100 crystals, our DFT code's and VASP's mean charges of an element differed by 0.01 e in the median, and by about 0.3 e at most, in perchlorates, where our DFT code's match a calculation with all the electrons."}, "notes": ["Sites are numbered by element in the order of the structure's list, and are given only where an element's atoms differ by 0.05 e or more.", "A Bader charge is not an oxidation state: in a salt it's usually smaller, and in an alloy it also counts how the atoms share the space.", "Our own script averages the atoms' charges, and gives any maximum of the density on a bond between two like atoms of a non-metal or metalloid to those atoms.", "The values leave out spin–orbit coupling.", "The remaining notes are on the crystal's structure and ground state.", "The ground state's band edges weren't searched for again with spin–orbit coupling, so its gap with that may be too wide. The ground state's two gaps alone don't show whether spin–orbit coupling has inverted the bands.", "Without spin–orbit coupling, the gap in r²SCAN+rVV10 of a compound of Pb, Bi or Po can be far wider than the real one, as it is in PbTe and Bi₂Te₃.", "With spin–orbit coupling a gap in r²SCAN+rVV10 is usually too narrow, unless the bands are inverted, so it needn't be nearer the real one than the gap without."], "structure": {"cell": {"a": 17.429, "b": 4.292, "c": 18.912, "beta": 91.07}, "sites": [["Ba", "2e", 0.0145, 0.25, 0.2563], ["Ba", "2e", 0.2744, 0.25, 0.3209], ["Ba", "2e", 0.4828, 0.25, 0.1541], ["Ba", "2e", 0.7443, 0.25, 0.2354], ["Bi", "2e", 0.0824, 0.25, 0.9241], ["Bi", "2e", 0.1061, 0.25, 0.5142], ["Bi", "2e", 0.3275, 0.25, 0.974], ["Bi", "2e", 0.5081, 0.25, 0.6156], ["Bi", "2e", 0.6893, 0.25, 0.4582], ["Bi", "2e", 0.8258, 0.25, 0.8848], ["Se", "2e", 0.0397, 0.25, 0.0871], ["Se", "2e", 0.1155, 0.25, 0.7827], ["Se", "2e", 0.2335, 0.25, 0.6199], ["Se", "2e", 0.2789, 0.25, 0.1317], ["Se", "2e", 0.3758, 0.25, 0.8354], ["Se", "2e", 0.3962, 0.25, 0.4654], ["Se", "2e", 0.5739, 0.25, 0.9878], ["Se", "2e", 0.5804, 0.25, 0.3309], ["Se", "2e", 0.5989, 0.25, 0.734], ["Se", "2e", 0.8034, 0.25, 0.0543], ["Se", "2e", 0.8082, 0.25, 0.5628], ["Se", "2e", 0.8502, 0.25, 0.7429], ["Se", "2e", 0.9728, 0.25, 0.4166]], "relaxed_in": "r²SCAN+rVV10", "starting_structure": "a guess, made by putting other elements into another crystal's structure, and relaxing or resizing it with learned potentials"}, "values": {"mean_charges_e": {"Ba": 1.45, "Bi": 1.14, "Se": -0.97}, "charges_of_unlike_sites_e": {"Bi1": 1.13, "Bi2": 1.21, "Bi3": 1.1, "Bi4": 1.12, "Bi5": 1.14, "Bi6": 1.11, "Se1": -0.96, "Se2": -1.12, "Se3": -0.92, "Se4": -0.84, "Se5": -1.14, "Se6": -0.96, "Se7": -0.86, "Se8": -0.85, "Se9": -1.09, "Se10": -0.92, "Se11": -0.95, "Se12": -1.11, "Se13": -0.92}, "mean_basin_volumes_Å3": {"Ba": 27.2, "Bi": 24.6, "Se": 34.7}}, "ground_state": {"method": "r²SCAN+rVV10", "program": "our DFT code", "energy_above_hull_meV_per_atom": 0, "magnetic_order": "none"}, "run_times": {"this_property": ["Our DFT code, r²SCAN+rVV10 single point with Bader charges (46 atoms, 32 k-points): 51 s on 16 vCPUs (AMD EPYC)."]}}